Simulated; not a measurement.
{"material": "ScIr on Si(001)", "family": "metallic compounds on silicon and germanium", "design": {"semiconductor": "Si", "face": "(001)", "contact": "ScIr"}, "name": "ScIr on Si(001)", "semiconductor": "Si", "semiconductor_face": "(001)", "contact": "ScIr", "contact_structure": "relaxed from COD 1537629", "contact_space_group": "Pm-3m", "spin": "none, so any magnetic order is left out", "terminating_element": null, "segregated_element": null, "method": "Periodic cells of alternating semiconductor and contact, each with two interfaces and its own orientation of the contact, which takes the strain. The learned potential PET-MAD chose each cell's endings and arrangement. Our DFT code then relaxed all but the semiconductor's middle in r²SCAN (PAW, 480 eV). A barrier joins r²SCAN's Fermi level to the bulk's HSE06 band edges through the electrostatic potential in that middle, with spin–orbit coupling in the valence edge. It and the interface energy are means of the cell's two interfaces. The interface energy is against the bulk semiconductor and the strained contact, whose strain energy is the learned potential's, at the chemical potentials given, which are in the middle of any range that is left free, and against the pure element for any added atoms. That with no reservoir has each cell at the potentials that favour it least, of those that the two crystals allow. A relaxation has settled once its forces are under 0.12 eV/Å and the next step promises under 0.03 eV, or once they are under 0.35 eV/Å and two steps have gained under 0.03 eV.", "check_against_measurements": {"summary": "This method failed its comparison with measurements on such contacts. Against published barriers of 12 compound contacts on Si and Ge, half of them sputtered nitrides and most with one reading, it was 0.30 eV off (root mean square). The difference between two contacts was 0.36 eV off, which is worse than the 0.26 eV of predicting none, and had the right sign in only 7 of 18 pairs that differ by 0.2 eV or more. Three of the nitrides, including the worst miss, had an amorphous layer at the interface, which the calculation lacks, but it fails without them too. SiGe and interface energies are unchecked. So these values are this method's, and aren't known to be a real contact's.", "properties": {}}, "notes": ["every interface is clean and at 0 K; the search lets the outer 3 to 4 Å of each crystal mix, which for a reactive metal can take up most or all of the contact, as that may be only 11 Å thick", "the search is short and can miss the lowest arrangement, and the barriers have no image lowering or band bending", "the k-mesh is shifted to leave out the zone's centre, so states at a band's very edge aren't sampled; a negative barrier means that the Fermi level lies in the band, and its size is rough", "VASP supplied the band edges' small steps from the k-mesh to the true extrema, and the spin–orbit shift"], "caution": "Some of these results are doubtful; see the notes after them.", "electron_barrier_eV": 0.18, "hole_barrier_eV": 0.94, "hse06_band_gap_eV": 1.12, "interface_energy_J_per_m2": 0.38, "interface_energy_with_no_reservoir_J_per_m2": 0.73, "values_are": "means over the cells", "cells_without_a_result": 0, "barrier_standard_error_eV": 0.08, "barrier_standard_error_is": "from the 0.14 eV by which such a contact's cells usually scatter", "chemical_potentials_against_the_elements_eV": {"Si": 0.0, "Sc": -1.14, "Ir": -1.14}, "cells": [{"contact_face": "(111)", "contact_strains_percent": [1.6, -2.2], "area_angstrom2": 88.8, "formula": "Ir36Sc33Si105", "electron_barrier_eV": 0.19, "hole_barrier_eV": 0.92, "interface_energy_J_per_m2": 0.35, "rough_electron_barriers_at_the_semiconductors_upper_and_lower_faces_from_the_field_in_its_middle_eV": [0.13, 0.26], "depth_of_the_deepest_atom_whose_bonding_differs_from_the_bulks_angstrom": 4.0, "k_mesh": [4, 2, 1], "largest_force_eV_per_angstrom": 0.119, "relaxation_settled": true, "thickest_mixed_layer_angstrom": 2.4, "contact_atoms": 69, "contact_atoms_over_3.6_angstrom_from_the_semiconductors": 35, "structure_from_the_learned_potential": {"lattice_angstrom": [[-7.693, 0.0, 0.0], [-3.846, -11.539, 0.0], [-0.464, 1.581, 36.021]], "species": ["Sc", "Sc", "Sc", "Sc", "Sc", "Ir", "Ir", "Ir", "Ir", "Ir", "Sc", "Sc", "Sc", "Sc", "Sc", "Ir", "Ir", "Ir", "Ir", "Si", "Si", "Si", "Si", "Si", "Ir", "Si", "Si", "Si", "Si", "Si", "Ir", "Sc", "Si", "Si", "Si", "Si", "Si", "Si", "Si", "Si", "Si", "Si", "Si", "Si", "Si", "Si", "Si", "Si", "Si", "Si", "Si", "Si", "Si", "Si", "Si", "Si", "Si", "Si", "Si", "Si", "Si", "Si", "Si", "Si", "Si", "Si", "Si", "Si", "Si", "Si", "Si", "Si", "Si", "Si", "Si", "Si", "Si", "Si", "Si", "Si", "Si", "Si", "Si", "Si", "Si", "Si", "Si", "Si", "Si", "Si", "Si", "Si", "Si", "Si", "Si", "Si", "Si", "Si", "Si", "Si", "Si", "Si", "Si", "Si", "Si", "Si", "Si", "Si", "Si", "Si", "Si", "Si", "Si", "Si", "Si", "Si", "Si", "Si", "Si", "Si", "Si", "Si", "Sc", "Sc", "Ir", "Si", "Si", "Si", "Si", "Si", "Ir", "Ir", "Ir", "Ir", "Sc", "Sc", "Sc", "Sc", "Sc", "Ir", "Ir", "Ir", "Ir", "Ir", "Sc", "Sc", "Sc", "Sc", "Sc", "Ir", "Ir", "Ir", "Ir", "Ir", "Sc", "Sc", "Sc", "Sc", "Sc", "Ir", "Ir", "Ir", "Ir", "Ir", "Sc", "Sc", "Sc", "Sc", "Sc", "Ir", "Ir", "Ir", "Ir", "Ir"], "cartesian_positions_angstrom": [[-7.57, -0.406, -15.052], [-3.699, -2.762, -15.049], [-7.546, -5.02, -15.012], [-7.426, -9.625, -14.973], [-3.652, -7.328, -14.957], [-4.938, -0.46, -14.238], [-1.154, -2.716, -14.078], [-4.866, -9.605, -14.037], [-4.946, -4.967, -14.024], [-8.728, -7.317, -13.932], [-9.898, -9.685, -13.273], [-2.464, -0.44, -13.084], [-6.334, -2.49, -13.045], [-6.184, -7.254, -12.908], [-2.44, -5.185, -12.858], [-7.422, -4.782, -12.349], [-3.401, -7.67, -12.11], [-3.618, -2.68, -12.147], [-11.424, -11.445, -11.962], [-5.134, -0.206, -11.883], [-5.563, -9.831, -11.767], [-5.122, -4.58, -11.683], [-1.202, -2.999, -11.673], [-8.66, -7.992, -11.519], [-7.663, -10.163, -10.647], [-3.413, -9.548, -10.485], [-7.718, -6.042, -10.388], [-3.85, -6.295, -10.27], [-7.709, -1.507, -10.242], [-3.678, -1.136, -10.202], [-5.387, -8.166, -10.093], [-3.802, -3.782, -9.479], [-5.861, -5.83, -8.919], [-5.762, -1.814, -8.917], [-9.365, -9.674, -8.915], [-9.564, -5.814, -8.897], [-1.834, -1.744, -8.773], [-6.329, -9.818, -8.734], [-5.787, -3.801, -7.555], [-5.774, -7.717, -7.525], [-1.877, -3.823, -7.531], [-9.592, -7.737, -7.537], [-9.633, -11.519, -7.465], [-5.786, -11.534, -7.294], [-7.701, -7.697, -6.144], [-7.672, -3.843, -6.137], [-3.83, -7.718, -6.164], [-3.841, -3.839, -6.16], [-3.905, -0.008, -6.063], [0.03, 0.021, -6.074], [-7.693, -5.77, -4.76], [-7.693, -1.923, -4.76], [-3.846, -5.77, -4.76], [-3.846, -1.923, -4.76], [-7.693, -9.616, -4.76], [-3.846, -9.616, -4.76], [-5.77, -9.616, -3.4], [-5.77, -5.77, -3.4], [-9.616, -9.616, -3.4], [-1.923, -5.77, -3.4], [-1.923, -1.923, -3.4], [-5.77, -1.923, -3.4], [-5.77, -7.693, -2.04], [-5.77, -3.846, -2.04], [-9.616, -7.693, -2.04], [-1.923, -3.846, -2.04], [-1.923, 0.0, -2.04], [-5.77, 0.0, -2.04], [0.0, 0.0, -0.68], [-3.846, -7.693, -0.68], [-3.846, 0.0, -0.68], [-7.693, -7.693, -0.68], [-7.693, -3.846, -0.68], [-3.846, -3.846, -0.68], [-3.846, -9.616, 0.68], [-3.846, -5.77, 0.68], [-7.693, -9.616, 0.68], [-7.693, -5.77, 0.68], [-7.693, -1.923, 0.68], [-3.846, -1.923, 0.68], [-5.77, -1.923, 2.04], [-9.616, -9.616, 2.04], [-1.923, -1.923, 2.04], [-5.77, -9.616, 2.04], [-5.77, -5.77, 2.04], [-1.923, -5.77, 2.04], [-5.77, 0.0, 3.4], [-9.616, -7.693, 3.4], [-1.923, 0.0, 3.4], [-5.77, -7.693, 3.4], [-5.77, -3.846, 3.4], [-1.923, -3.846, 3.4], [-3.846, -3.846, 4.76], [-3.846, 0.0, 4.76], [-7.693, -3.846, 4.76], [0.0, 0.0, 4.76], [-3.846, -7.693, 4.76], [-7.693, -7.693, 4.76], [-3.87, -1.927, 6.178], [-7.693, -9.616, 6.151], [-7.692, -1.924, 6.152], [-3.868, -9.613, 6.178], [-3.895, -5.77, 6.06], [-7.615, -5.77, 6.028], [-9.579, -5.773, 7.213], [-5.777, -5.776, 7.46], [-1.919, -1.947, 7.533], [-9.611, -9.599, 7.532], [-5.801, -9.587, 7.576], [-5.8, -1.963, 7.578], [-1.889, -4.06, 8.737], [-9.582, -7.487, 8.735], [-5.829, -7.624, 8.916], [-5.828, -3.929, 8.916], [-5.772, -0.024, 8.936], [-5.775, -11.525, 8.94], [-3.834, -4.442, 10.046], [-3.836, -7.107, 10.044], [-7.723, -7.074, 10.279], [-7.722, -4.476, 10.281], [-3.845, -11.421, 10.498], [-3.851, -0.13, 10.505], [-1.75, -2.096, 10.512], [-9.443, -9.45, 10.508], [-4.288, -5.776, 11.964], [-6.738, -9.966, 11.978], [-6.744, -1.58, 11.978], [-6.734, -5.778, 12.249], [-3.101, -3.615, 12.225], [-3.107, -7.94, 12.219], [-4.316, -1.449, 12.48], [-4.316, -10.116, 12.482], [-8.152, -7.996, 12.495], [-8.156, -3.551, 12.494], [-9.493, -5.779, 13.496], [-5.52, -3.635, 13.524], [-9.356, -10.487, 13.455], [-1.673, -1.075, 13.467], [-5.517, -7.921, 13.528], [-6.784, -1.251, 14.38], [-6.782, -10.305, 14.381], [-2.9, -8.158, 14.567], [-2.908, -3.404, 14.577], [-6.908, -5.777, 14.63], [-4.206, -1.154, 15.383], [-4.204, -10.409, 15.379], [-4.217, -5.776, 15.476], [-8.064, -3.467, 15.487], [-8.056, -8.089, 15.49], [-9.311, -10.42, 16.268], [-5.467, -8.072, 16.347], [-9.363, -5.775, 16.391], [-5.474, -3.479, 16.351], [-1.625, -1.141, 16.291], [-2.909, -3.468, 17.351], [-6.749, -1.166, 17.274], [-6.736, -10.385, 17.27], [-2.896, -8.084, 17.321], [-6.752, -5.774, 17.385], [-4.175, -1.157, 18.182], [-4.176, -10.393, 18.175], [-7.995, -8.074, 18.267], [-4.169, -5.773, 18.264], [-8.021, -3.465, 18.243], [-9.28, -5.769, 19.213], [-5.449, -3.46, 19.162], [-1.608, -1.153, 19.117], [-9.286, -10.393, 19.062], [-5.424, -8.067, 19.158], [-2.889, -3.463, 20.159], [-6.744, -1.129, 20.08], [-6.717, -10.391, 20.079], [-2.827, -8.091, 20.063], [-6.683, -5.743, 20.219]]}, "structure_relaxed_in_r2scan": {"lattice_angstrom": [[-7.693, 0.0, 0.0], [-3.846, -11.539, 0.0], [-0.475, 1.617, 36.044]], "species": ["Sc", "Sc", "Sc", "Sc", "Sc", "Ir", "Ir", "Ir", "Ir", "Ir", "Sc", "Sc", "Sc", "Sc", "Sc", "Ir", "Ir", "Ir", "Ir", "Si", "Si", "Si", "Si", "Si", "Ir", "Si", "Si", "Si", "Si", "Si", "Ir", "Sc", "Si", "Si", "Si", "Si", "Si", "Si", "Si", "Si", "Si", "Si", "Si", "Si", "Si", "Si", "Si", "Si", "Si", "Si", "Si", "Si", "Si", "Si", "Si", "Si", "Si", "Si", "Si", "Si", "Si", "Si", "Si", "Si", "Si", "Si", "Si", "Si", "Si", "Si", "Si", "Si", "Si", "Si", "Si", "Si", "Si", "Si", "Si", "Si", "Si", "Si", "Si", "Si", "Si", "Si", "Si", "Si", "Si", "Si", "Si", "Si", "Si", "Si", "Si", "Si", "Si", "Si", "Si", "Si", "Si", "Si", "Si", "Si", "Si", "Si", "Si", "Si", "Si", "Si", "Si", "Si", "Si", "Si", "Si", "Si", "Si", "Si", "Si", "Si", "Si", "Si", "Sc", "Sc", "Ir", "Si", "Si", "Si", "Si", "Si", "Ir", "Ir", "Ir", "Ir", "Sc", "Sc", "Sc", "Sc", "Sc", "Ir", "Ir", "Ir", "Ir", "Ir", "Sc", "Sc", "Sc", "Sc", "Sc", "Ir", "Ir", "Ir", "Ir", "Ir", "Sc", "Sc", "Sc", "Sc", "Sc", "Ir", "Ir", "Ir", "Ir", "Ir", "Sc", "Sc", "Sc", "Sc", "Sc", "Ir", "Ir", "Ir", "Ir", "Ir"], "cartesian_positions_angstrom": [[-7.556, -0.411, -15.069], [-3.689, -2.784, -15.07], [-7.529, -5.039, -15.033], [-7.431, -9.628, -14.992], [-3.637, -7.347, -14.954], [-4.915, -0.447, -14.265], [-1.123, -2.711, -14.124], [-4.855, -9.605, -14.036], [-4.929, -5.011, -14.078], [-8.7, -7.326, -13.939], [-9.877, -9.702, -13.246], [-2.426, -0.444, -13.13], [-6.281, -2.512, -13.141], [-6.162, -7.273, -12.919], [-2.401, -5.158, -12.931], [-7.379, -4.766, -12.356], [-3.319, -7.66, -12.071], [-3.573, -2.63, -12.121], [-11.403, -11.5, -11.954], [-5.089, -0.29, -11.916], [-5.584, -9.869, -11.786], [-5.063, -4.582, -11.746], [-1.16, -2.961, -11.709], [-8.64, -7.985, -11.516], [-7.679, -10.228, -10.647], [-3.441, -9.586, -10.5], [-7.706, -6.036, -10.413], [-3.912, -6.288, -10.271], [-7.717, -1.521, -10.201], [-3.664, -1.126, -10.165], [-5.363, -8.212, -10.138], [-3.835, -3.771, -9.499], [-5.873, -5.829, -8.891], [-5.763, -1.832, -8.883], [-9.378, -9.686, -8.947], [-9.583, -5.812, -8.94], [-1.833, -1.731, -8.738], [-6.369, -9.784, -8.712], [-5.812, -3.815, -7.517], [-5.766, -7.746, -7.522], [-1.896, -3.834, -7.526], [-9.598, -7.745, -7.566], [-9.641, -11.505, -7.471], [-5.789, -11.503, -7.289], [-7.704, -7.693, -6.154], [-7.695, -3.843, -6.123], [-3.829, -7.719, -6.165], [-3.853, -3.843, -6.146], [-3.911, -0.003, -6.062], [0.028, 0.023, -6.07], [-7.693, -5.77, -4.76], [-7.693, -1.923, -4.76], [-3.846, -5.77, -4.76], [-3.846, -1.923, -4.76], [-7.693, -9.616, -4.76], [-3.846, -9.616, -4.76], [-5.77, -9.616, -3.4], [-5.77, -5.77, -3.4], [-9.616, -9.616, -3.4], [-1.923, -5.77, -3.4], [-1.923, -1.923, -3.4], [-5.77, -1.923, -3.4], [-5.77, -7.693, -2.04], [-5.77, -3.846, -2.04], [-9.616, -7.693, -2.04], [-1.923, -3.846, -2.04], [-1.923, 0.0, -2.04], [-5.77, 0.0, -2.04], [0.0, 0.0, -0.68], [-3.846, -7.693, -0.68], [-3.846, 0.0, -0.68], [-7.693, -7.693, -0.68], [-7.693, -3.846, -0.68], [-3.846, -3.846, -0.68], [-3.846, -9.616, 0.68], [-3.846, -5.77, 0.68], [-7.693, -9.616, 0.68], [-7.693, -5.77, 0.68], [-7.693, -1.923, 0.68], [-3.846, -1.923, 0.68], [-5.77, -1.923, 2.04], [-9.616, -9.616, 2.04], [-1.923, -1.923, 2.04], [-5.77, -9.616, 2.04], [-5.77, -5.77, 2.04], [-1.923, -5.77, 2.04], [-5.77, 0.0, 3.4], [-9.616, -7.693, 3.4], [-1.923, 0.0, 3.4], [-5.77, -7.693, 3.4], [-5.77, -3.846, 3.4], [-1.923, -3.846, 3.4], [-3.846, -3.846, 4.76], [-3.846, 0.0, 4.76], [-7.693, -3.846, 4.76], [0.0, 0.0, 4.76], [-3.846, -7.693, 4.76], [-7.693, -7.693, 4.76], [-3.866, -1.931, 6.172], [-7.689, -9.615, 6.148], [-7.689, -1.926, 6.147], [-3.865, -9.611, 6.173], [-3.899, -5.771, 6.07], [-7.602, -5.77, 6.036], [-9.574, -5.777, 7.216], [-5.769, -5.775, 7.491], [-1.913, -1.949, 7.519], [-9.606, -9.601, 7.521], [-5.798, -9.57, 7.578], [-5.798, -1.98, 7.578], [-1.901, -4.065, 8.736], [-9.591, -7.487, 8.742], [-5.842, -7.625, 8.954], [-5.842, -3.928, 8.954], [-5.768, -0.03, 8.914], [-5.769, -11.522, 8.915], [-3.831, -4.428, 10.083], [-3.832, -7.12, 10.083], [-7.752, -7.033, 10.323], [-7.754, -4.528, 10.316], [-3.838, -11.408, 10.466], [-3.838, -0.15, 10.465], [-1.751, -2.109, 10.489], [-9.448, -9.448, 10.496], [-4.194, -5.772, 11.976], [-6.765, -10.013, 11.984], [-6.772, -1.549, 11.993], [-6.634, -5.772, 12.274], [-3.066, -3.571, 12.224], [-3.074, -7.977, 12.224], [-4.341, -1.37, 12.462], [-4.344, -10.176, 12.452], [-8.148, -8.06, 12.488], [-8.152, -3.518, 12.476], [-9.426, -5.782, 13.474], [-5.519, -3.584, 13.527], [-9.386, -10.457, 13.492], [-1.689, -1.105, 13.492], [-5.522, -7.969, 13.53], [-6.793, -1.23, 14.403], [-6.795, -10.332, 14.397], [-2.934, -8.101, 14.578], [-2.944, -3.466, 14.585], [-6.88, -5.772, 14.612], [-4.22, -1.155, 15.4], [-4.219, -10.395, 15.394], [-4.224, -5.778, 15.457], [-8.068, -3.47, 15.474], [-8.059, -8.077, 15.482], [-9.331, -10.401, 16.28], [-5.479, -8.08, 16.37], [-9.339, -5.773, 16.4], [-5.489, -3.466, 16.37], [-1.644, -1.145, 16.296], [-2.912, -3.47, 17.35], [-6.763, -1.154, 17.27], [-6.749, -10.373, 17.268], [-2.902, -8.068, 17.333], [-6.754, -5.77, 17.382], [-4.188, -1.148, 18.184], [-4.187, -10.38, 18.182], [-8.005, -8.067, 18.264], [-4.172, -5.763, 18.266], [-8.03, -3.454, 18.24], [-9.286, -5.755, 19.218], [-5.45, -3.453, 19.157], [-1.616, -1.139, 19.117], [-9.299, -10.378, 19.067], [-5.427, -8.048, 19.179], [-2.879, -3.452, 20.156], [-6.741, -1.116, 20.059], [-6.731, -10.38, 20.061], [-2.832, -8.068, 20.08], [-6.689, -5.726, 20.209]]}}, {"contact_face": "(110)", "contact_strains_percent": [5.4, -3.8], "area_angstrom2": 74.0, "formula": "Ir27Sc31Si90", "electron_barrier_eV": 0.16, "hole_barrier_eV": 0.96, "interface_energy_J_per_m2": 0.47, "rough_electron_barriers_at_the_semiconductors_upper_and_lower_faces_from_the_field_in_its_middle_eV": [0.1, 0.22], "k_mesh": [6, 2, 1], "largest_force_eV_per_angstrom": 0.113, "relaxation_settled": true, "thickest_mixed_layer_angstrom": 2.3, "contact_atoms": 58, "contact_atoms_over_3.6_angstrom_from_the_semiconductors": 30, "structure_from_the_learned_potential": {"lattice_angstrom": [[3.846, 3.846, 0.0], [-11.539, 7.693, 0.0], [5.75, -2.313, 37.374]], "species": ["Sc", "Sc", "Sc", "Sc", "Ir", "Sc", "Ir", "Ir", "Ir", "Ir", "Sc", "Sc", "Ir", "Ir", "Sc", "Sc", "Sc", "Ir", "Ir", "Ir", "Si", "Si", "Si", "Si", "Sc", "Si", "Si", "Si", "Si", "Si", "Si", "Si", "Si", "Si", "Si", "Si", "Si", "Si", "Si", "Si", "Si", "Si", "Si", "Si", "Si", "Si", "Si", "Si", "Si", "Si", "Si", "Si", "Si", "Si", "Si", "Si", "Si", "Si", "Si", "Si", "Si", "Si", "Si", "Si", "Si", "Si", "Si", "Si", "Si", "Si", "Si", "Si", "Si", "Si", "Si", "Si", "Si", "Si", "Si", "Si", "Si", "Si", "Si", "Si", "Si", "Si", "Si", "Si", "Si", "Si", "Si", "Si", "Si", "Si", "Si", "Si", "Si", "Si", "Si", "Si", "Si", "Si", "Si", "Si", "Si", "Si", "Si", "Sc", "Sc", "Sc", "Sc", "Sc", "Ir", "Si", "Ir", "Si", "Si", "Si", "Ir", "Ir", "Ir", "Sc", "Ir", "Ir", "Sc", "Sc", "Sc", "Sc", "Ir", "Ir", "Ir", "Ir", "Ir", "Sc", "Sc", "Sc", "Sc", "Sc", "Ir", "Ir", "Ir", "Ir", "Ir", "Sc", "Sc", "Sc", "Sc", "Sc"], "cartesian_positions_angstrom": [[-5.417, 6.498, -16.161], [-0.075, 0.2, -16.003], [-8.502, 7.249, -16.074], [0.612, 4.703, -15.994], [-4.311, 3.698, -16.124], [-2.383, 5.6, -15.997], [-3.529, 8.423, -16.083], [-6.56, 9.181, -16.01], [-1.295, 2.821, -15.966], [1.817, 2.152, -15.906], [-5.754, 4.233, -13.986], [-2.945, 2.901, -13.877], [-6.898, 6.98, -13.87], [-3.937, 6.306, -13.805], [-8.067, 9.626, -13.701], [0.122, 2.198, -13.622], [-4.956, 8.878, -13.672], [-9.794, 7.57, -13.547], [1.808, 4.231, -13.422], [-1.194, 4.964, -13.374], [-3.253, 4.805, -12.087], [3.753, 3.919, -11.879], [-8.139, 7.534, -11.849], [-0.95, 6.789, -11.756], [-5.709, 6.202, -11.696], [0.269, 4.107, -11.632], [-3.337, 7.627, -11.585], [-7.792, 9.591, -10.486], [0.015, 1.99, -10.424], [-7.823, 5.72, -10.222], [-3.642, 5.846, -9.997], [0.013, 5.706, -9.961], [1.907, 1.942, -8.996], [-5.925, 9.579, -8.949], [-1.799, 2.004, -8.876], [-5.793, 5.783, -8.838], [-1.84, 5.708, -8.58], [-9.648, 7.705, -7.594], [1.961, 3.855, -7.571], [-5.815, 7.716, -7.496], [-5.762, 3.879, -7.427], [-1.886, 3.775, -7.344], [3.854, 3.844, -6.159], [-3.878, 7.707, -6.124], [-7.743, 7.686, -6.15], [0.08, 3.843, -6.106], [-3.846, 3.846, -6.076], [0.0, 1.923, -4.76], [-7.693, 5.77, -4.76], [-7.693, 9.616, -4.76], [0.0, 5.77, -4.76], [-3.846, 5.77, -4.76], [-5.77, 9.616, -3.4], [-1.923, 5.77, -3.4], [-5.77, 5.77, -3.4], [1.923, 1.923, -3.4], [-1.923, 1.923, -3.4], [-9.616, 7.693, -2.04], [-1.923, 7.693, -2.04], [-5.77, 7.693, -2.04], [1.923, 3.846, -2.04], [-1.923, 3.846, -2.04], [-3.846, 7.693, -0.68], [0.0, 3.846, -0.68], [-3.846, 3.846, -0.68], [-7.693, 7.693, -0.68], [3.846, 3.846, -0.68], [-7.693, 5.77, 0.68], [0.0, 5.77, 0.68], [-3.846, 5.77, 0.68], [-7.693, 9.616, 0.68], [0.0, 1.923, 0.68], [-1.923, 5.77, 2.04], [1.923, 1.923, 2.04], [-1.923, 1.923, 2.04], [-5.77, 5.77, 2.04], [-5.77, 9.616, 2.04], [-1.923, 7.693, 3.4], [1.923, 3.846, 3.4], [-1.923, 3.846, 3.4], [-5.77, 7.693, 3.4], [-9.616, 7.693, 3.4], [0.0, 3.846, 4.76], [-7.693, 7.693, 4.76], [3.846, 3.846, 4.76], [-3.846, 3.846, 4.76], [-3.846, 7.693, 4.76], [0.024, 5.772, 6.127], [-7.686, 9.628, 6.123], [-0.033, 1.937, 6.133], [-3.821, 5.756, 6.133], [-7.722, 5.755, 6.097], [-5.807, 5.642, 7.406], [1.915, 2.002, 7.438], [-5.766, 9.604, 7.492], [-1.872, 5.754, 7.496], [-1.937, 1.986, 7.538], [-5.831, 7.52, 8.732], [-9.577, 7.82, 8.81], [1.909, 3.894, 8.87], [-1.948, 7.642, 8.9], [-1.928, 3.907, 8.982], [0.013, 0.22, 10.162], [-3.92, 7.232, 10.19], [-3.905, 4.495, 10.228], [-7.694, 7.542, 10.302], [0.046, 4.156, 10.285], [-5.799, 9.491, 10.429], [1.914, 1.969, 11.36], [-1.715, 2.072, 11.603], [-1.748, 6.016, 11.638], [-5.872, 5.958, 12.077], [-4.093, 8.156, 12.329], [-7.39, 11.012, 12.408], [-7.119, 8.5, 12.511], [-3.811, 4.024, 12.586], [-8.727, 6.649, 12.732], [0.186, 3.881, 12.633], [2.244, 3.726, 13.767], [-1.798, 4.374, 13.808], [-4.374, 5.513, 14.414], [-2.357, 7.359, 14.422], [-7.36, 6.163, 14.612], [-6.548, 10.634, 14.616], [-0.062, 1.891, 14.481], [-3.329, 2.153, 14.474], [-5.432, 8.048, 14.66], [-8.595, 8.788, 14.656], [-1.668, 2.158, 16.706], [-10.152, 9.066, 16.821], [-0.844, 6.798, 16.756], [-3.872, 7.592, 16.829], [-7.02, 8.354, 16.876], [0.263, 4.052, 16.767], [-8.25, 11.04, 16.752], [-2.744, 4.873, 16.573], [-5.801, 5.66, 16.839], [-8.918, 6.41, 16.919], [1.811, 3.699, 18.997], [-6.674, 10.612, 19.098], [-1.248, 4.522, 18.974], [-4.292, 5.284, 19.068], [-7.392, 5.999, 19.148], [-0.138, 1.775, 19.034], [-8.567, 8.688, 19.093], [-3.167, 2.618, 18.992], [-2.373, 7.182, 19.066], [-5.467, 7.91, 19.121]]}, "structure_relaxed_in_r2scan": {"lattice_angstrom": [[3.846, 3.846, 0.0], [-11.539, 7.693, 0.0], [5.733, -2.35, 37.376]], "species": ["Sc", "Sc", "Sc", "Sc", "Ir", "Sc", "Ir", "Ir", "Ir", "Ir", "Sc", "Sc", "Ir", "Ir", "Sc", "Sc", "Sc", "Ir", "Ir", "Ir", "Si", "Si", "Si", "Si", "Sc", "Si", "Si", "Si", "Si", "Si", "Si", "Si", "Si", "Si", "Si", "Si", "Si", "Si", "Si", "Si", "Si", "Si", "Si", "Si", "Si", "Si", "Si", "Si", "Si", "Si", "Si", "Si", "Si", "Si", "Si", "Si", "Si", "Si", "Si", "Si", "Si", "Si", "Si", "Si", "Si", "Si", "Si", "Si", "Si", "Si", "Si", "Si", "Si", "Si", "Si", "Si", "Si", "Si", "Si", "Si", "Si", "Si", "Si", "Si", "Si", "Si", "Si", "Si", "Si", "Si", "Si", "Si", "Si", "Si", "Si", "Si", "Si", "Si", "Si", "Si", "Si", "Si", "Si", "Si", "Si", "Si", "Si", "Sc", "Sc", "Sc", "Sc", "Sc", "Ir", "Si", "Ir", "Si", "Si", "Si", "Ir", "Ir", "Ir", "Sc", "Ir", "Ir", "Sc", "Sc", "Sc", "Sc", "Ir", "Ir", "Ir", "Ir", "Ir", "Sc", "Sc", "Sc", "Sc", "Sc", "Ir", "Ir", "Ir", "Ir", "Ir", "Sc", "Sc", "Sc", "Sc", "Sc"], "cartesian_positions_angstrom": [[-5.418, 6.53, -16.166], [-0.077, 0.214, -16.002], [-8.506, 7.27, -16.062], [0.622, 4.699, -15.964], [-4.312, 3.737, -16.126], [-2.359, 5.623, -15.992], [-3.514, 8.445, -16.083], [-6.57, 9.195, -16.001], [-1.292, 2.828, -15.965], [1.821, 2.158, -15.9], [-5.752, 4.232, -13.994], [-2.95, 2.884, -13.889], [-6.891, 6.948, -13.871], [-3.93, 6.277, -13.804], [-8.088, 9.63, -13.704], [0.11, 2.191, -13.636], [-4.979, 8.859, -13.709], [-9.757, 7.543, -13.522], [1.753, 4.224, -13.342], [-1.211, 4.948, -13.349], [-3.253, 4.768, -12.07], [3.749, 3.907, -11.902], [-8.108, 7.535, -11.85], [-0.949, 6.766, -11.764], [-5.685, 6.177, -11.694], [0.214, 4.077, -11.605], [-3.332, 7.648, -11.574], [-7.787, 9.59, -10.507], [-0.003, 1.953, -10.434], [-7.803, 5.748, -10.206], [-3.645, 5.848, -10.006], [0.0, 5.697, -9.948], [1.904, 1.928, -9.014], [-5.923, 9.593, -8.957], [-1.807, 1.983, -8.874], [-5.788, 5.786, -8.822], [-1.852, 5.706, -8.573], [-9.645, 7.705, -7.592], [1.951, 3.835, -7.575], [-5.806, 7.725, -7.497], [-5.763, 3.879, -7.422], [-1.888, 3.766, -7.348], [3.85, 3.843, -6.161], [-3.875, 7.709, -6.12], [-7.74, 7.689, -6.153], [0.078, 3.844, -6.108], [-3.845, 3.842, -6.075], [0.0, 1.923, -4.76], [-7.693, 5.77, -4.76], [-7.693, 9.616, -4.76], [0.0, 5.77, -4.76], [-3.846, 5.77, -4.76], [-5.77, 9.616, -3.4], [-1.923, 5.77, -3.4], [-5.77, 5.77, -3.4], [1.923, 1.923, -3.4], [-1.923, 1.923, -3.4], [-9.616, 7.693, -2.04], [-1.923, 7.693, -2.04], [-5.77, 7.693, -2.04], [1.923, 3.846, -2.04], [-1.923, 3.846, -2.04], [-3.846, 7.693, -0.68], [0.0, 3.846, -0.68], [-3.846, 3.846, -0.68], [-7.693, 7.693, -0.68], [3.846, 3.846, -0.68], [-7.693, 5.77, 0.68], [0.0, 5.77, 0.68], [-3.846, 5.77, 0.68], [-7.693, 9.616, 0.68], [0.0, 1.923, 0.68], [-1.923, 5.77, 2.04], [1.923, 1.923, 2.04], [-1.923, 1.923, 2.04], [-5.77, 5.77, 2.04], [-5.77, 9.616, 2.04], [-1.923, 7.693, 3.4], [1.923, 3.846, 3.4], [-1.923, 3.846, 3.4], [-5.77, 7.693, 3.4], [-9.616, 7.693, 3.4], [0.0, 3.846, 4.76], [-7.693, 7.693, 4.76], [3.846, 3.846, 4.76], [-3.846, 3.846, 4.76], [-3.846, 7.693, 4.76], [0.023, 5.773, 6.123], [-7.676, 9.631, 6.126], [-0.027, 1.936, 6.13], [-3.814, 5.756, 6.13], [-7.717, 5.763, 6.087], [-5.799, 5.651, 7.396], [1.921, 2.007, 7.446], [-5.747, 9.621, 7.491], [-1.869, 5.765, 7.506], [-1.935, 1.989, 7.541], [-5.822, 7.528, 8.722], [-9.525, 7.836, 8.818], [1.909, 3.905, 8.881], [-1.96, 7.668, 8.903], [-1.933, 3.921, 8.996], [0.04, 0.223, 10.158], [-3.926, 7.21, 10.21], [-3.92, 4.598, 10.223], [-7.639, 7.504, 10.3], [0.045, 4.199, 10.295], [-5.785, 9.524, 10.413], [1.951, 1.795, 11.44], [-1.666, 1.992, 11.678], [-1.755, 5.968, 11.688], [-5.913, 5.938, 12.106], [-4.102, 8.118, 12.357], [-7.372, 10.911, 12.359], [-7.124, 8.446, 12.507], [-3.827, 4.017, 12.572], [-8.757, 6.608, 12.736], [0.182, 3.79, 12.643], [2.275, 3.739, 13.663], [-1.808, 4.344, 13.777], [-4.379, 5.495, 14.408], [-2.378, 7.347, 14.446], [-7.371, 6.153, 14.617], [-6.563, 10.685, 14.592], [-0.101, 1.866, 14.559], [-3.35, 2.157, 14.507], [-5.463, 8.057, 14.671], [-8.594, 8.812, 14.675], [-1.688, 2.175, 16.736], [-10.135, 9.076, 16.842], [-0.858, 6.828, 16.765], [-3.898, 7.599, 16.828], [-7.024, 8.344, 16.882], [0.262, 4.061, 16.805], [-8.253, 11.049, 16.779], [-2.734, 4.881, 16.573], [-5.812, 5.657, 16.844], [-8.934, 6.414, 16.918], [1.812, 3.702, 19.022], [-6.673, 10.606, 19.101], [-1.259, 4.527, 18.992], [-4.314, 5.269, 19.076], [-7.412, 5.979, 19.151], [-0.139, 1.781, 19.041], [-8.568, 8.675, 19.11], [-3.184, 2.632, 19.004], [-2.396, 7.172, 19.069], [-5.482, 7.895, 19.129]]}}, {"contact_face": "(100)", "contact_strains_percent": [-5.3, -5.3], "area_angstrom2": 74.0, "formula": "Ir30Sc32Si91", "electron_barrier_eV": 0.19, "hole_barrier_eV": 0.93, "interface_energy_J_per_m2": 0.32, "depth_of_the_deepest_atom_whose_bonding_differs_from_the_bulks_angstrom": 4.2, "k_mesh": [4, 4, 1], "largest_force_eV_per_angstrom": 0.105, "relaxation_settled": true, "thickest_mixed_layer_angstrom": 3.2, "contact_atoms": 62, "contact_atoms_over_3.6_angstrom_from_the_semiconductors": 28, "structure_from_the_learned_potential": {"lattice_angstrom": [[3.846, 7.693, 0.0], [-7.693, 3.846, 0.0], [-1.746, -1.553, 37.791]], "species": ["Ir", "Ir", "Ir", "Ir", "Ir", "Ir", "Ir", "Ir", "Si", "Si", "Si", "Sc", "Sc", "Sc", "Sc", "Sc", "Si", "Si", "Si", "Sc", "Si", "Si", "Si", "Si", "Si", "Si", "Si", "Si", "Si", "Si", "Si", "Si", "Si", "Si", "Si", "Si", "Si", "Si", "Si", "Si", "Si", "Si", "Si", "Si", "Si", "Si", "Si", "Si", "Si", "Si", "Si", "Si", "Si", "Si", "Si", "Si", "Si", "Si", "Si", "Si", "Si", "Si", "Si", "Si", "Si", "Si", "Si", "Si", "Si", "Si", "Si", "Si", "Si", "Si", "Si", "Si", "Si", "Si", "Si", "Si", "Si", "Si", "Si", "Si", "Si", "Si", "Si", "Si", "Si", "Si", "Si", "Si", "Si", "Si", "Sc", "Sc", "Si", "Si", "Si", "Si", "Si", "Ir", "Ir", "Ir", "Ir", "Si", "Ir", "Si", "Si", "Si", "Ir", "Si", "Si", "Sc", "Sc", "Sc", "Sc", "Sc", "Sc", "Sc", "Sc", "Ir", "Ir", "Ir", "Ir", "Ir", "Ir", "Ir", "Ir", "Sc", "Sc", "Sc", "Sc", "Sc", "Sc", "Sc", "Sc", "Ir", "Ir", "Ir", "Ir", "Ir", "Ir", "Ir", "Ir", "Sc", "Sc", "Sc", "Sc", "Sc", "Sc", "Sc", "Sc"], "cartesian_positions_angstrom": [[-3.334, 6.026, -14.801], [2.374, 7.941, -14.744], [-6.16, 5.072, -14.767], [-2.389, 3.117, -14.715], [-1.474, 9.904, -14.743], [-0.417, 6.994, -14.645], [-4.252, 8.917, -14.603], [0.577, 4.116, -14.439], [-4.272, 4.11, -13.635], [-3.374, 10.923, -13.619], [-2.328, 7.906, -13.533], [-0.423, 1.995, -13.082], [-1.566, 5.113, -12.959], [0.255, 9.059, -12.971], [1.601, 6.085, -12.888], [-4.841, 6.931, -12.743], [0.482, 3.887, -11.536], [-6.97, 3.741, -11.29], [-4.556, 3.869, -11.282], [-1.951, 7.686, -10.797], [0.025, 5.827, -10.312], [-3.886, 9.485, -10.25], [-3.89, 5.857, -10.24], [-0.029, 9.562, -10.236], [0.091, 1.946, -10.218], [-1.914, 1.922, -8.919], [-1.919, 5.696, -8.864], [1.912, 5.818, -8.868], [-1.956, 9.615, -8.79], [-5.733, 5.82, -8.785], [1.927, 7.722, -7.508], [-1.916, 7.654, -7.478], [-1.91, 3.8, -7.494], [1.914, 3.904, -7.476], [-5.772, 3.87, -7.458], [0.016, 7.691, -6.128], [-3.835, 3.842, -6.123], [-3.853, 7.694, -6.125], [-7.705, 3.85, -6.12], [0.002, 3.852, -6.116], [0.0, 9.616, -4.76], [-3.846, 5.77, -4.76], [-3.846, 9.616, -4.76], [0.0, 1.923, -4.76], [0.0, 5.77, -4.76], [1.923, 5.77, -3.4], [-1.923, 1.923, -3.4], [-1.923, 5.77, -3.4], [-1.923, 9.616, -3.4], [-5.77, 5.77, -3.4], [1.923, 7.693, -2.04], [-1.923, 3.846, -2.04], [-1.923, 7.693, -2.04], [-5.77, 3.846, -2.04], [-5.77, 7.693, -2.04], [-3.846, 7.693, -0.68], [-7.693, 3.846, -0.68], [0.0, 3.846, -0.68], [0.0, 7.693, -0.68], [-3.846, 3.846, -0.68], [-3.846, 9.616, 0.68], [0.0, 1.923, 0.68], [0.0, 5.77, 0.68], [0.0, 9.616, 0.68], [-3.846, 5.77, 0.68], [-1.923, 5.77, 2.04], [-1.923, 9.616, 2.04], [-5.77, 5.77, 2.04], [1.923, 5.77, 2.04], [-1.923, 1.923, 2.04], [-1.923, 7.693, 3.4], [-5.77, 3.846, 3.4], [-5.77, 7.693, 3.4], [1.923, 7.693, 3.4], [-1.923, 3.846, 3.4], [0.0, 3.846, 4.76], [0.0, 7.693, 4.76], [-3.846, 3.846, 4.76], [-3.846, 7.693, 4.76], [-3.846, 11.539, 4.76], [0.019, 5.783, 6.087], [0.06, 9.603, 6.121], [-3.919, 5.729, 6.167], [-3.862, 9.618, 6.098], [0.027, 1.953, 6.145], [-1.891, 9.581, 7.382], [-1.917, 5.655, 7.379], [1.909, 5.996, 7.468], [-1.877, 2.002, 7.534], [-5.842, 5.817, 7.65], [-2.018, 7.533, 8.676], [1.903, 4.035, 8.734], [-1.894, 3.948, 8.959], [2.209, 7.869, 9.048], [-3.655, 9.677, 9.315], [-0.131, 9.667, 9.434], [-6.921, 4.663, 9.495], [0.107, 3.589, 10.23], [-3.82, 7.098, 10.341], [-3.804, 4.709, 10.316], [-1.154, 7.313, 10.872], [2.112, 4.843, 11.09], [-5.728, 3.379, 11.145], [1.197, 7.744, 11.263], [-0.134, 1.695, 11.663], [-4.172, 10.714, 12.048], [-2.827, 8.518, 12.096], [-1.961, 3.038, 12.157], [0.21, 5.773, 12.164], [-0.371, 9.42, 12.24], [-2.246, 5.459, 12.198], [-6.045, 6.905, 12.475], [-4.698, 4.898, 12.577], [1.781, 8.496, 14.079], [2.441, 5.448, 14.187], [-1.08, 7.353, 14.198], [-2.253, 10.183, 14.292], [-3.939, 6.573, 14.379], [-0.398, 4.329, 14.39], [-6.883, 5.356, 14.447], [-3.262, 3.558, 14.514], [3.541, 7.342, 15.962], [-3.137, 8.374, 16.03], [-0.269, 9.249, 15.999], [0.7, 6.422, 15.943], [1.664, 3.537, 15.987], [-5.085, 4.479, 16.111], [-2.169, 5.471, 16.074], [-1.242, 2.507, 16.044], [2.584, 5.452, 17.741], [-4.108, 6.43, 17.79], [-1.197, 7.367, 17.767], [-0.258, 4.476, 17.779], [0.7, 1.582, 17.795], [-2.203, 10.24, 17.771], [-3.165, 3.507, 17.823], [1.654, 8.31, 17.759], [3.566, 7.375, 19.522], [-3.16, 8.325, 19.496], [-0.248, 9.283, 19.535], [0.685, 6.398, 19.543], [1.642, 3.519, 19.516], [-5.068, 4.486, 19.536], [-2.179, 5.427, 19.518], [-1.228, 2.556, 19.484], [2.581, 5.444, 21.156], [-4.108, 6.393, 21.17], [-1.236, 7.348, 21.195], [-0.289, 4.426, 21.289], [0.659, 1.642, 21.252], [-2.179, 10.248, 21.131], [-3.083, 3.497, 21.298], [1.674, 8.362, 21.242]]}, "structure_relaxed_in_r2scan": {"lattice_angstrom": [[3.846, 7.693, 0.0], [-7.693, 3.846, 0.0], [-1.749, -1.556, 37.826]], "species": ["Ir", "Ir", "Ir", "Ir", "Ir", "Ir", "Ir", "Ir", "Si", "Si", "Si", "Sc", "Sc", "Sc", "Sc", "Sc", "Si", "Si", "Si", "Sc", "Si", "Si", "Si", "Si", "Si", "Si", "Si", "Si", "Si", "Si", "Si", "Si", "Si", "Si", "Si", "Si", "Si", "Si", "Si", "Si", "Si", "Si", "Si", "Si", "Si", "Si", "Si", "Si", "Si", "Si", "Si", "Si", "Si", "Si", "Si", "Si", "Si", "Si", "Si", "Si", "Si", "Si", "Si", "Si", "Si", "Si", "Si", "Si", "Si", "Si", "Si", "Si", "Si", "Si", "Si", "Si", "Si", "Si", "Si", "Si", "Si", "Si", "Si", "Si", "Si", "Si", "Si", "Si", "Si", "Si", "Si", "Si", "Si", "Si", "Sc", "Sc", "Si", "Si", "Si", "Si", "Si", "Ir", "Ir", "Ir", "Ir", "Si", "Ir", "Si", "Si", "Si", "Ir", "Si", "Si", "Sc", "Sc", "Sc", "Sc", "Sc", "Sc", "Sc", "Sc", "Ir", "Ir", "Ir", "Ir", "Ir", "Ir", "Ir", "Ir", "Sc", "Sc", "Sc", "Sc", "Sc", "Sc", "Sc", "Sc", "Ir", "Ir", "Ir", "Ir", "Ir", "Ir", "Ir", "Ir", "Sc", "Sc", "Sc", "Sc", "Sc", "Sc", "Sc", "Sc"], "cartesian_positions_angstrom": [[-3.327, 6.017, -14.837], [2.374, 7.95, -14.757], [-6.163, 5.075, -14.76], [-2.365, 3.119, -14.708], [-1.466, 9.901, -14.752], [-0.42, 6.995, -14.668], [-4.244, 8.907, -14.604], [0.585, 4.122, -14.477], [-4.268, 4.116, -13.643], [-3.362, 10.906, -13.628], [-2.316, 7.909, -13.487], [-0.401, 1.98, -13.101], [-1.579, 5.135, -12.97], [0.256, 9.071, -12.979], [1.621, 6.092, -12.917], [-4.794, 6.93, -12.724], [0.49, 3.888, -11.524], [-6.984, 3.737, -11.3], [-4.575, 3.875, -11.299], [-1.964, 7.688, -10.778], [0.032, 5.813, -10.291], [-3.915, 9.491, -10.245], [-3.892, 5.84, -10.221], [-0.036, 9.573, -10.234], [0.085, 1.942, -10.213], [-1.924, 1.924, -8.918], [-1.919, 5.678, -8.857], [1.905, 5.814, -8.847], [-1.969, 9.634, -8.789], [-5.742, 5.805, -8.778], [1.926, 7.722, -7.502], [-1.916, 7.656, -7.489], [-1.915, 3.794, -7.484], [1.908, 3.894, -7.465], [-5.773, 3.867, -7.443], [0.011, 7.694, -6.13], [-3.838, 3.841, -6.116], [-3.849, 7.692, -6.128], [-7.707, 3.85, -6.115], [-0.003, 3.849, -6.112], [0.0, 9.616, -4.76], [-3.846, 5.77, -4.76], [-3.846, 9.616, -4.76], [0.0, 1.923, -4.76], [0.0, 5.77, -4.76], [1.923, 5.77, -3.4], [-1.923, 1.923, -3.4], [-1.923, 5.77, -3.4], [-1.923, 9.616, -3.4], [-5.77, 5.77, -3.4], [1.923, 7.693, -2.04], [-1.923, 3.846, -2.04], [-1.923, 7.693, -2.04], [-5.77, 3.846, -2.04], [-5.77, 7.693, -2.04], [-3.846, 7.693, -0.68], [-7.693, 3.846, -0.68], [0.0, 3.846, -0.68], [0.0, 7.693, -0.68], [-3.846, 3.846, -0.68], [-3.846, 9.616, 0.68], [0.0, 1.923, 0.68], [0.0, 5.77, 0.68], [0.0, 9.616, 0.68], [-3.846, 5.77, 0.68], [-1.923, 5.77, 2.04], [-1.923, 9.616, 2.04], [-5.77, 5.77, 2.04], [1.923, 5.77, 2.04], [-1.923, 1.923, 2.04], [-1.923, 7.693, 3.4], [-5.77, 3.846, 3.4], [-5.77, 7.693, 3.4], [1.923, 7.693, 3.4], [-1.923, 3.846, 3.4], [0.0, 3.846, 4.76], [0.0, 7.693, 4.76], [-3.846, 3.846, 4.76], [-3.846, 7.693, 4.76], [-3.846, 11.539, 4.76], [0.02, 5.785, 6.084], [0.047, 9.598, 6.118], [-3.925, 5.728, 6.155], [-3.869, 9.622, 6.101], [0.045, 1.953, 6.14], [-1.903, 9.611, 7.385], [-1.922, 5.661, 7.359], [1.903, 6.024, 7.469], [-1.87, 2.002, 7.513], [-5.822, 5.84, 7.654], [-2.037, 7.545, 8.645], [1.877, 4.057, 8.724], [-1.872, 3.951, 8.925], [2.229, 7.906, 9.064], [-3.671, 9.686, 9.341], [-0.134, 9.647, 9.44], [-6.914, 4.699, 9.504], [0.101, 3.572, 10.178], [-3.797, 7.068, 10.351], [-3.8, 4.701, 10.256], [-1.154, 7.335, 10.838], [2.128, 4.789, 11.088], [-5.72, 3.398, 11.118], [1.194, 7.74, 11.258], [-0.186, 1.708, 11.64], [-4.166, 10.72, 12.082], [-2.809, 8.518, 12.088], [-1.981, 3.073, 12.135], [0.204, 5.749, 12.094], [-0.386, 9.408, 12.256], [-2.252, 5.489, 12.085], [-6.05, 6.843, 12.434], [-4.652, 4.884, 12.564], [1.775, 8.545, 14.038], [2.426, 5.471, 14.211], [-1.062, 7.335, 14.209], [-2.249, 10.152, 14.314], [-3.944, 6.585, 14.364], [-0.376, 4.32, 14.384], [-6.899, 5.338, 14.426], [-3.265, 3.584, 14.519], [3.542, 7.343, 15.99], [-3.144, 8.355, 16.043], [-0.26, 9.256, 16.024], [0.696, 6.411, 15.981], [1.662, 3.524, 16.032], [-5.084, 4.491, 16.112], [-2.168, 5.47, 16.084], [-1.241, 2.517, 16.051], [2.592, 5.45, 17.755], [-4.103, 6.429, 17.798], [-1.208, 7.367, 17.789], [-0.263, 4.475, 17.795], [0.7, 1.583, 17.806], [-2.201, 10.238, 17.775], [-3.168, 3.517, 17.838], [1.655, 8.318, 17.772], [3.569, 7.371, 19.525], [-3.159, 8.329, 19.513], [-0.256, 9.284, 19.544], [0.685, 6.4, 19.556], [1.646, 3.519, 19.521], [-5.07, 4.487, 19.55], [-2.181, 5.43, 19.542], [-1.229, 2.554, 19.511], [2.59, 5.44, 21.185], [-4.113, 6.4, 21.193], [-1.244, 7.353, 21.238], [-0.279, 4.426, 21.321], [0.665, 1.638, 21.284], [-2.185, 10.245, 21.163], [-3.088, 3.496, 21.324], [1.672, 8.358, 21.267]]}}], "notes_on_the_results": {"notes": ["at electron barriers under 0.11 eV the Fermi level is inside r²SCAN's own conduction band, whose electrons may hold the barrier up", "in all of its cells the two crystals have mixed, so the interface isn't abrupt: the barrier there is that of the mixed layer found, and not of the contact's own crystal and face, and the interface energy includes the heat of that reaction, as far as this thin cell and short search let it go", "the search could add or remove atoms at the chemical potentials given, as if from a reservoir, and the interface energy includes what that gained; had the two crystals been their only source, with pure elements left over, the same cells would give 0.73 J/m², or less if those elements reacted in turn"]}, "run_times": ["structure search with the learned potential PET-MAD, 6 runs (148 to 222 atoms): 614 to 1,024 s each on 16 vCPUs (AMD EPYC, Intel Xeon).", "r²SCAN relaxation in our DFT code, 3 runs (148 to 174 atoms): 135 to 237 s each on 16 vCPUs (AMD EPYC).", "r²SCAN single point in our DFT code (174 atoms): 919 s on 16 vCPUs (Intel Xeon).", "r²SCAN single point in our DFT code, 2 runs (148 to 153 atoms): 181 to 249 s each on 16 vCPUs (AMD EPYC)."]}